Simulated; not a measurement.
{"formula": "Ce3Pd3Bi4", "space_group": "I-43d", "property": "relaxed structure and ground state", "method": {"name": "BEEF-vdW", "program": "VASP 6.6.1", "in_general": "The crystal is relaxed with density functional theory in VASP, a plane-wave PAW code, using BEEF-vdW, a nonlocal van der Waals functional that was trained on molecules, solids and surfaces, with spin. DFT starts from a learned potential's guess (PET-MAD or PET-OMat) where that lies near the starting structure, and from the starting structure too where the guess goes far. A few collinear magnetic orders are tried wherever a moment survives, and the relaxation keeps the starting symmetry unless such an order lowers it. All this is at 0 K, for perfectly ordered crystals, without zero-point energy, spin–orbit coupling or a Hubbard U. VASP gives the energies, forces and stresses, and our own optimiser moves the atoms and the cell, with the stress corrected for the finite cutoff.", "caveats": ["Spin–orbit coupling, which is left out, may narrow or close this gap. In our tests on 266 insulators with bismuth, pooled over methods from PBE and r²SCAN to hybrids and G₀W₀, it took 0.45 eV off the gap in the median, and up to 1.7."]}, "notes": ["Ce's 4f electrons are in the valence. Functionals often place such levels poorly, and we haven't tested BEEF-vdW on them."], "structure": {"cell": {"a": 10.17}, "sites": [["Ce", "12a", 0.375, 0, 0.25], ["Pd", "12b", 0.875, 0, 0.25], ["Bi", "16c", 0.0867, 0.0867, 0.0867]], "relaxed_in": "BEEF-vdW", "starting_structure": "a calculated one from the Materials Project", "before_relaxation": {"space_group": "I-43d", "cell": {"a": 10.017}, "sites": [["Ce", "12a", 0.375, 0, 0.25], ["Pd", "12b", 0.875, 0, 0.25], ["Bi", "16c", 0.0849, 0.0849, 0.0849]]}}, "values": {"volume_Å3_per_atom": 26.29, "density_g_per_cm3": 9.95, "formation_energy_eV_per_atom": -0.753, "band_gap_eV": 0.19, "least_direct_gap_eV": 0.21, "magnetic_order": "none"}, "notes_on_the_results": {"notes": ["Relaxed Ce₃Pd₃Bi₄: space group I-43d, 20 atoms in the primitive cell, 26.29 Å³ per atom, 9.95 g/cm³", "Neighbours: Ce has 4 Pd at 3.11 Å and 8 Bi (4 at 3.48 and 4 at 3.56 Å). Pd has 4 Bi at 2.86 Å and 4 Ce at 3.11 Å. Bi has 3 Pd at 2.86 Å and 6 Ce (3 at 3.48 and 3 at 3.56 Å). The shortest Bi–Bi distance is 3.76 Å.", "Formation energy: −0.753 eV per atom, from fcc Ce (space group Fm-3m), fcc Pd (space group Fm-3m, ferromagnetic in BEEF-vdW, unlike the real metal) and rhombohedral Bi (space group R-3m).", "Magnetism: no moments survive from a start with parallel spins.", "Band gap (BEEF-vdW): 0.19 eV, indirect, from H to N. The least direct gap is 0.21 eV, at a point near k = (0.89, 0, 0). Spin–orbit coupling, which is left out, may narrow or close this gap. In our tests on 266 insulators with bismuth, pooled over methods from PBE and r²SCAN to hybrids and G₀W₀, it took 0.45 eV off the gap in the median, and up to 1.7. Here k is in the reciprocal axes of the conventional cell."]}, "run_times": {"this_calculation": ["VASP, BEEF-vdW single point, 2 runs (20 atoms): 8.2 min (3×3×3 k-mesh, spin-polarised, light settings) and 12 min (4×4×4 k-mesh) on 32 vCPUs.", "The learned potential PET-OMat, finite-difference Hessian to precondition DFT's relaxation (20 atoms): 11 s on 4 vCPUs (AMD EPYC).", "VASP, BEEF-vdW relaxation (20 atoms, 3×3×3 k-mesh, 5 steps): 9.6 min on 32 vCPUs (Intel Xeon).", "VASP, BEEF-vdW single point with band energies (20 atoms, 4×4×4 k-mesh, bands at 52 k-points): 22 min on 32 vCPUs (AMD EPYC).", "Together these used 28 vCPU-hours."]}}